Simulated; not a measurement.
{"formula": "NaAmO2(CO3)", "space_group": "P6_3/mmc", "property": "band gap", "method": {"name": "HSE06, without phonons or spin–orbit coupling", "program": "our DFT code", "known_error": "We have no test on such magnets, and in our tests on four magnetic dioxides of actinides HSE06 missed the measured gap by 0.3 eV on average."}, "notes": ["The least direct gap is taken within one spin.", "With americium this gap may depend on the code: in our one test, of its diiodide, VASP's was 0.4 eV narrower than our DFT code's.", "HSE06's band edges were sought on its k-mesh, at points where the ground state's bands lie at or near their edges, and where its own levels pointed to a narrower gap. So a place that symmetry doesn't fix is usually taken from those bands, and is only rough.", "HSE06 with spin–orbit coupling isn't set up here for magnets.", "Spin–orbit coupling, which is left out, splits a partly filled f shell, and may change this gap markedly.", "Coordinates of k are in the reciprocal axes of the conventional cell.", "The remaining notes are on the crystal's structure and ground state.", "Nearly all the compounds of Am from which the hull is built are copies of like elements' compounds, so a missing competing phase is likelier than usual.", "A partly filled 5f shell has several states in r²SCAN, and a calculation can end in one that is up to 0.1 eV per atom above the lowest, with another gap and another ranking of the magnetic orders. In our tests against measurement, r²SCAN bound trivalent americium too weakly, by about 0.8 eV for each Am atom, and tetravalent by 0.4. So it can make americium divalent where it really isn't.", "r²SCAN puts the filled 5f levels of americium too high and the empty ones too low, so the real gap may be much wider than r²SCAN's, as it was by 1.5 to 2 eV in our tests of three dioxides.", "The ground state's two gaps alone don't show whether spin–orbit coupling has inverted the bands.", "r²SCAN can choose the wrong magnetic order, or give one to a crystal that really has none."], "caution": "The crystal's structure or ground state is in some doubt; see the notes after the results.", "structure": {"cell": {"a": 5.078, "c": 9.183}, "sites": [["Na", "2a", 0, 0, 0], ["Am", "2c", "1/3", "2/3", 0.25], ["C", "2d", "1/3", "2/3", 0.75], ["O", "4f", "1/3", "2/3", 0.0545], ["O", "6h", 0.8128, 0.6256, 0.25]], "relaxed_in": "r²SCAN", "starting_structure": "a guess, made by putting other elements into a known structure and scaling its cell"}, "values": {"band_gap_eV": 2.23, "gap_type": "indirect", "valence_top_at": "Γ", "conduction_bottom_at": "near k = (0.29, 0.29, 0)", "least_direct_gap_eV": 2.45, "least_direct_gap_at": "Γ", "band_gap_with_spin_orbit_eV": null}, "ground_state": {"method": "r²SCAN", "program": "our DFT code", "energy_above_hull_meV_per_atom": 79, "band_gap_eV": 0.08, "band_gap_with_spin_orbit_eV": 0.11, "magnetic_order": "ferromagnetic", "kind_of_order_is_decided_in_this_method": false}, "notes_on_the_results": {"notes": ["Both edges belong to the majority spin.", "The remaining notes are on the crystal's structure and ground state.", "Another structure of this formula, one built by analogy with a form of NaNpCO₅, in space group Pmn2_1, lies 11 meV per atom below the crystal.", "The ground state's moments on americium are the spins alone, without the orbital moments that spin–orbit coupling brings. The real moments on americium, and their order, may be quite different, or they may vanish.", "The magnetic order is undecided, since the lowest states are too close to rank with confidence.", "A distortion to a lower symmetry strains the crystal by up to 1.0% and shifts atoms by up to 0.02 Å, which is averaged out in the structure that is given."]}, "run_times": {"this_property": ["Our DFT code, HSE06 single point with band energies (16 atoms, 32 k-points, bands at 1 k-point, spin-polarised): 93 s on 16 vCPUs (Intel Xeon).", "Our DFT code, PBEsol+U single point, 2 runs (16 atoms, 18 k-points, spin-polarised): 19 to 56 s each on 4 vCPUs (Intel Xeon).", "Our DFT code, PBEsol+U search for the lowest filling of the orbitals (16 atoms, 18 k-points, spin-polarised, light settings): 3.3 min on 4 vCPUs (Intel Xeon).", "Our DFT code, HSE06 single point, with its SCF unconverged, 2 runs (16 atoms, 32 k-points, spin-polarised): 61 s to 2.3 min each on 16 vCPUs (Intel Xeon).", "Together these used 96 vCPU-minutes."]}}